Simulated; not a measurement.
{"formula": "CsF", "space_group": "Fm-3m", "property": "relaxed structure and ground state", "method": {"name": "r²SCAN+rVV10", "program": "dft", "in_general": "The crystal is relaxed with density functional theory in a plane-wave PAW code, using r²SCAN+rVV10, with spin. That is r²SCAN, a meta-GGA functional, with the nonlocal rVV10 term for dispersion forces. DFT starts from a learned potential's guess (PET-MAD or PET-OMat) where that lies near the starting structure, and from the starting structure too where the guess goes far. A few collinear magnetic orders are tried wherever a moment survives, and the relaxation keeps the starting symmetry unless such an order lowers it. All this is at 0 K, for perfectly ordered crystals, without zero-point energy, spin–orbit coupling or a Hubbard U."}, "structure": {"cell": {"a": 5.949}, "sites": [["Cs", "4a", 0, 0, 0], ["F", "4b", 0.5, 0.5, 0.5]], "relaxed_in": "r²SCAN+rVV10", "starting_structure": "a measured one from the Crystallography Open Database", "before_relaxation": {"space_group": "Fm-3m", "cell": {"a": 6.008}, "sites": [["Cs", "4a", 0, 0, 0], ["F", "4b", 0.5, 0.5, 0.5]]}}, "values": {"volume_Å3_per_atom": 26.32, "density_g_per_cm3": 4.79, "formation_energy_eV_per_atom": -2.919, "cohesive_energy_eV_per_atom": 3.75, "band_gap_eV": 6.09, "least_direct_gap_eV": 6.09, "magnetic_order": "none"}, "measured": ["Measured at an unlisted temperature: a = 6.008 Å (Wyckoff, Crystal Structures, volume 1, 1963; COD 9008621). The relaxed volume is 2.9% smaller."], "notes_on_the_results": {"notes": ["Relaxed CsF: space group Fm-3m, 2 atoms in the primitive cell, 26.32 Å³ per atom, 4.79 g/cm³", "Neighbours: Cs has 6 F at 2.97 Å [CsF₆ octahedron]. F has 6 Cs at 2.97 Å.", "Formation energy: −2.919 eV per atom, from bcc Cs (space group Im-3m) and F₂ molecules.", "Magnetism: no moments survive from a start with parallel spins.", "Band gap (r²SCAN+rVV10): 6.09 eV, direct, at X."]}, "run_times": {"this_calculation": ["r²SCAN+rVV10 single point, 2 runs (2 atoms): 2 s (9×9×9 k-mesh) and 12 s (6×6×6 k-mesh, spin-polarised) on 4 vCPUs (Intel Xeon).", "r²SCAN+rVV10 relaxation (2 atoms, 6×6×6 k-mesh, 4 steps): 27 s on 4 vCPUs (Intel Xeon).", "r²SCAN+rVV10 single point with band energies, 2 runs (2 atoms, 6×6×6 k-mesh): 2 s (bands at 47 k-points) and 4 s (bands at 4 k-points) on 4 vCPUs.", "Together these used 3.1 vCPU-minutes."]}}